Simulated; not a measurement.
{"formula": "AgBr4Cl", "space_group": "P-1", "property": "spin–orbit splittings at the band edges", "method": {"name": "r²SCAN with spin–orbit coupling", "program": "dft", "known_error": "In our tests on 11 semiconductors with no atom heavier than tellurium, r²SCAN's split-off energies were typically 5% under the measured ones (in Carrier and Wei, arXiv:cond-mat/0403409), while its gaps are usually too narrow, and its spin splittings have had only one test against measurement (Sakano et al., arXiv:1205.3005)."}, "notes": ["The bands, and so the gap, were made self-consistent with spin–orbit coupling, with no atom moved.", "The crystal has an inversion, which with time reversal keeps every level twofold, so no band's spins are split.", "Coordinates of k are in the reciprocal axes of the conventional cell.", "The remaining notes are on the crystal's structure and ground state.", "r²SCAN+rVV10 puts Cu's and Ag's filled d levels too high, so such a compound's gap is typically 1 to 2 eV too narrow, and can close."], "caution": "The crystal's structure or ground state is in some doubt; see the notes after the results.", "structure": {"cell": {"a": 5.557, "b": 8.069, "c": 8.274, "alpha": 103.3, "beta": 93.48, "gamma": 102.48}, "sites": [["Ag", "2i", 0.2027, 0.3242, 0.0592], ["Br", "2i", 0.1575, 0.051, 0.7768], ["Br", "2i", 0.2441, 0.1413, 0.3077], ["Br", "2i", 0.297, 0.6769, 0.9957], ["Br", "2i", 0.2901, 0.6544, 0.3134], ["Cl", "2i", 0.2974, 0.6329, 0.5884]], "relaxed_in": "r²SCAN+rVV10", "starting_structure": "a calculated one from the Alexandria database"}, "values": {"r²SCAN_gap_without_the_coupling_eV": 1.35, "r²SCAN_gap_with_the_coupling_eV": 1.34, "valence_top_at": "near k = (0.48, −0.17, 0.13)", "conduction_bottom_at": "near k = (0.12, 0.08, −0.5)", "valence_spin_splitting_meV": 0, "valence_spin_splitting_coefficient_α_eV_Å": 0, "conduction_spin_splitting_meV": 0, "conduction_spin_splitting_coefficient_α_eV_Å": 0}, "ground_state": {"method": "r²SCAN+rVV10", "program": "dft", "energy_above_hull_meV_per_atom": 70, "magnetic_order": "none"}, "notes_on_the_results": {"notes": ["Without the coupling, neither edge is a threefold level that lies clear of the other bands, so no split-off energy is given.", "The remaining notes are on the crystal's structure and ground state.", "The crystal's relaxation moved far from the starting structure.", "The crystal's strongest bonds, judged by their lengths, formed layers before its relaxation, and now form a three-dimensional network."]}, "run_times": {"this_property": ["r²SCAN single point (12 atoms, 36 k-points): 23 s on 4 vCPUs (Intel Xeon).", "r²SCAN single point (12 atoms, 112 k-points): 5 s on 16 vCPUs (AMD EPYC).", "r²SCAN single point with band energies, 4 runs (12 atoms, 36 k-points): from 5 s (bands at 70 k-points) to 12 s (bands at 45 k-points) on 16 vCPUs, summing to 37 s.", "r²SCAN single point with band energies (12 atoms, 36 k-points, bands at 15 k-points): 19 s on 4 vCPUs (Intel Xeon).", "r²SCAN+SOC single point with band energies (12 atoms, 36 k-points, with a search for the band edges over many further k-points): 6 s on 16 vCPUs (AMD EPYC).", "Together these used 16 vCPU-minutes."]}}